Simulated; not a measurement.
{"formula": "Ga2Te5", "space_group": "I4/m", "property": "core-level binding energy in X-ray photoemission", "of": {"line": "Ga 2p3/2"}, "method": {"name": "HSE06 without the valence electrons' spin–orbit coupling, with a core electron taken out of one atom in a supercell of 28 atoms, and the valence electrons relaxed (ΔSCF)", "program": "dft", "known_error": "In our tests without moments, this calculation in HSE06 put 15 measured lines of elements past Ti too low by 0.4 to 2.8 eV, so only differences between one element's crystals should be set against measurements."}, "notes": ["The hole leaves the supercell charged. The DFT code adds 0.17 eV for its periodic images, with the electrons' permittivity of 10.1 to 14.6 that it gives in r²SCAN.", "Counted from the valence band's top, an energy tells as much of that top as of the atom's charge, and a spectrum that is counted from the Fermi level would lie higher.", "If the valence band's top is mainly of the p states of Te, spin–orbit coupling would raise it, and the energy with it, by tenths of an eV.", "The energies are the calculation's own, with no measured line to set their scale. In the supercell, the DFT code's search for a lower state of the electrons was off. Satellites, vibrations and surfaces are left out.", "The remaining notes are on the crystal's structure and ground state.", "Without spin–orbit coupling, a narrow gap in r²SCAN+rVV10 of a compound of Sb, Te, Hg or Tl can be too wide as well as too narrow."], "caution": "The crystal's structure or ground state is in some doubt; see the notes after the results.", "values": {"binding_energy_from_the_valence_band_top_eV": 1113.75, "counted_from": "the valence band's top"}, "structure": {"cell": {"a": 8.004, "c": 6.862}, "sites": [["Ga", "4d", 0, 0.5, 0.25], ["Te", "2a", 0, 0, 0], ["Te", "8h", 0.1855, 0.3303, 0]], "relaxed_in": "r²SCAN+rVV10", "starting_structure": "a calculated one from the Materials Project"}, "ground_state": {"method": "r²SCAN+rVV10", "program": "dft", "energy_above_hull_meV_per_atom": 0, "magnetic_order": "none"}, "notes_on_the_results": {"notes": ["The same calculation in plain r²SCAN gives 1119.29 eV. Part of that difference is the core's own, and alike in all of the element's crystals.", "The remaining notes are on the crystal's structure and ground state.", "Only estimates put some other structures of this formula higher, so one may still be lower. They rest on stored DFT results in the DFT code's r²SCAN, shifted by a fit to the scale of the DFT code's r²SCAN+rVV10. Only the shift depends on structures that a learned potential relaxed."]}, "run_times": {"this_property": ["HSE06 single point (7 atoms, 32 k-points): 13 s on 16 vCPUs (AMD EPYC).", "r²SCAN DFPT permittivity and Born charges with their ground state (7 atoms, 192 k-points, 192-point k-mesh for the density and further k-points of its own for the field's response): 33 s on 16 vCPUs (AMD EPYC).", "pydefect, image-charge correction: 1 s on 4 vCPUs (AMD EPYC).", "HSE06 ΔSCF core-level binding energy from a ground state and a spin-polarised core-hole run (28 atoms, 2×2×2 k-mesh): 15 min on 16 vCPUs (AMD EPYC).", "r²SCAN+rVV10 single point (7 atoms, 32 k-points): 8 s on 4 vCPUs (AMD EPYC).", "r²SCAN single point (7 atoms, 32 k-points): 6 s on 4 vCPUs (AMD EPYC).", "r²SCAN ΔSCF core-level binding energy from a ground state and a spin-polarised core-hole run (28 atoms, 2×2×2 k-mesh): 23 s on 16 vCPUs (AMD EPYC).", "Together these used 4.3 vCPU-hours."]}}